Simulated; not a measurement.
{"property": "XPS core-level shifts at a defect", "host": "cubic BN", "formula": "BN", "space_group": "F-43m", "defect": "an interstitial B", "symbol": "B_i(-1)", "charge": -1, "series": ["Core-level shifts of the host's atoms around native defects in cubic BN"], "method": "Every value is calculated by DFT, and not measured, in the plane-wave PAW program VASP 6.6.1. The cell has 216 sites, on a lattice from r²SCAN in our DFT code, with one mean-value k-point, a cutoff of 410 eV and the PAW files B_GW and N. The start is the lowest state of this charge in an earlier search of many sites, shapes and spins, in r²SCAN and HSE06. Its relaxation is in the meta-GGA r²SCAN, as a closed shell. That state's bonds, charges and core levels are used to choose at most three atoms, within 5.5 Å of the defect. On that structure, r²SCAN, the screened hybrid HSE06 and the GGA PBEsol give each one's binding energy as the difference of two total energies (ΔSCF), without and with a whole core hole. Its electron leaves the cell, the valence electrons relax, and the atoms and the other core electrons are held. The hole has no spin, and there is no spin–orbit coupling. Such an energy holds a constant of the PAW file, so only its shift is given, from a reference in the same supercell. Our own code aligns each cell with the perfect one by its far atoms' core levels, and takes out the potential of a charged defect's images, as Kumagai and Oba's point charges (Phys. Rev. B 89, 195205) in the crystal's calculated static permittivity. Bader charges are from critic2, with the smooth valence density summed in the whole density's basins, so they can differ from all-electron ones. The warm-ups start from neutral atoms' density, which in a charged cell draws a harmless warning from VASP's mixer (BRMIX).", "definitions": "A positive shift is to a higher binding energy. It's that between two peaks of one sample, with one Fermi level, in the limit of few defects. A defect that moves the Fermi level also moves all the peaks together, which isn't counted. A charged defect's own potential is counted, with no screening by free carriers or by a nearby defect of the other sign. The initial-state part is from the Kohn–Sham core level in the ground state, and the screening part is the rest, which is negative where the electrons screen the hole better than at the reference. The final state is the one that an SCF with a closed shell reached, and there are no satellites, widths or intensities. Few atoms lie beside a dilute defect, so a shift doesn't show that its peak could be seen. A small v is a vacancy.", "lab_check": "This method missed its lab check, whose mark was a mean miss of 25%. On 36 shifts of a host's atom with one or two known bonds changed, r²SCAN's mean miss was 0.63 eV, or 56% of the measured shifts' mean size (59% in HSE06 and 52% in PBEsol). Of the 34 that were measured at 0.3 eV or more, it gave 33 the right sign and 1 almost no shift, but it gave the smaller shift of Si–H in silicon the wrong sign. All are lines of O, C, Si, Ge or As, so no metal's line was checked, and none was measured at a lone defect in a bulk crystal. They are of the same bond at a surface, at an interface or in a film, where its strain, screening and charge differ. Our shift was too large in 13 of the 14 where our defect was charged (mostly O–H), and too small in 15 of the 22 where it was neutral. On 6 shifts between two forms of a guest, mostly in heavily doped or implanted samples, r²SCAN's mean miss was 2.55 eV (89%), with every sign right. Most of that miss is from two shifts in SiO₂ between forms of opposite charge, which it made about 2.5 times too large.", "known_error": "In our tests in r²SCAN, a cell about twice as large moved 35 shifts at 16 charged defects by a mean 0.02 eV (1.5% of their mean size) and at most 0.08, and 12 shifts at 6 neutral ones by a mean 0.04 eV (6%) and at most 0.15, at a deep defect in silicon. A cutoff of 600 eV with harder PAW files for the light elements moved 20 shifts by a mean 0.01 eV (0.7%). Like atoms' core levels in the perfect cells differ by up to 0.04 eV, and mostly by under 0.01, so a shift of under 0.1 eV means little. Searching 47 defects again, with three times the random moves, found a state that was over 0.1 eV lower at 5 of their 154 stable charges (3%), all in oxides.", "notes": ["In our test on one pair of gas molecules, the frozen core of this PAW file for B made the B 1s shift 7% larger than all-electron ΔSCF's in PySCF."], "lines": [{"line": "B 1s", "atom": "B1", "which": "part of the defect itself, on no site of B's own or sharing one", "neighbours_in_r²SCAN": "1 N at 1.32 Å and 2 B at 1.52 to 1.53 Å", "against": "the line of B in the perfect crystal", "note": "With the hole the lowest empty level lies only 0.13 eV in PBEsol above the highest filled one, at this k-point. So some charge may have fallen towards that hole, or another final state may lie close by, and this shift is less sure.", "shift_eV": {"r²SCAN": -5.42, "HSE06": -5.45, "PBEsol": -5.1}, "agreement_between_methods": "The three methods agree on the sign. They span 0.35 eV, or 7% of their mean size.", "parts_in_r²SCAN_eV": {"initial_state": -5.31, "screening": -0.11}, "alignment_and_images_included_in_r²SCAN_eV": -0.46, "reference_sites_in_r²SCAN": [{"neighbours": "4 N at 1.56 Å", "Bader_charge_e": 2.19}]}, {"line": "N 1s", "atom": "N2", "which": "the N whose bonds the defect changes most, or one of several such, which is on or near a site of its own, 1.3 Å from the nearest part of the defect", "neighbours_in_r²SCAN": "3 B at 1.32 to 1.37 Å", "against": "the line of N in the perfect crystal", "shift_eV": {"r²SCAN": -4.46, "HSE06": -4.62, "PBEsol": -4.34}, "agreement_between_methods": "The three methods agree on the sign. They span 0.28 eV, or 6% of their mean size.", "parts_in_r²SCAN_eV": {"initial_state": -4.81, "screening": 0.35}, "alignment_and_images_included_in_r²SCAN_eV": -0.45, "reference_sites_in_r²SCAN": [{"neighbours": "4 B at 1.56 Å", "Bader_charge_e": -2.19}]}], "structure_in_r²SCAN": {"shape": "One B lies 0.59 Å from a 4-fold site of N, with 1 N at 1.32 Å and 2 B at 1.52 to 1.53 Å. Of the host's other atoms, these have drawn apart: N–B from 1.56 to 2.35 Å and N–B from 1.56 to 2.34 Å.", "largest_force_eV_per_Å": 0.02, "triplet_above_the_closed_shell_at_this_structure_and_k_point_eV": 1.84, "nearest_and_most_shifted_atoms": {"columns": "atom, x, y and z (Å from the defect's middle), and initial-state shift (eV; B 1s and N 1s) from its own site in the perfect crystal, or for one of the defect's own atoms from its reference", "rows": ["B1 0.000 0.000 0.000 -5.31", "N2 -0.005 -1.320 0.006 -4.81", "B3 1.005 0.544 -1.005 -3.17", "B4 -1.007 0.544 1.008 -3.14", "B5 -0.932 -1.719 -0.927 -1.33", "B6 0.927 -1.719 0.933 -1.34", "N7 1.888 1.322 -0.001 -0.74", "N8 0.002 1.322 -1.888 -0.74", "N9 -1.891 1.322 0.004 -0.74", "N10 -0.004 1.322 1.891 -0.74", "B11 0.916 2.160 0.919 -0.45", "B12 -0.918 2.160 -0.916 -0.45", "N13 -1.776 -0.595 -1.772 -0.42", "N14 1.772 -0.595 1.776 -0.42", "N15 1.809 -0.575 -1.809 -0.68", "N16 -1.812 -0.576 1.812 -0.68", "N17 -1.896 -2.504 -0.004 -0.98", "N18 0.004 -2.504 1.896 -0.98"]}, "primitive_cell_Å": ["1.8049 -1.8049 0.0000", "-1.8049 0.0000 -1.8049", "1.8049 1.8049 0.0000"], "supercell_matrix": [[-3, 0, 3], [-3, 0, -3], [-3, -6, -3]], "nearest_image_Å": 10.8}, "run_times": ["r²SCAN relaxation in VASP, with core levels and a triplet's single point (217 atoms): 436 s on 16 vCPUs (AMD EPYC).", "r²SCAN relaxation of the perfect cell in VASP, with core levels (216 atoms): 154 s on 16 vCPUs (AMD EPYC).", "r²SCAN single point in VASP, and its Bader charges in critic2, 2 runs (216 to 217 atoms): 96 to 168 s each on 16 vCPUs (AMD EPYC).", "r²SCAN single points without a core hole and with each, in VASP, from a semilocal warm-up, 3 runs (216 to 217 atoms): 161 to 461 s each on 16 vCPUs (AMD EPYC).", "HSE06 single point without a core hole, in VASP, from a semilocal warm-up, 2 runs (216 to 217 atoms): 555 to 654 s each on 16 vCPUs (AMD EPYC, Intel Xeon).", "HSE06 single point with a core hole, in VASP, from a semilocal warm-up, 4 runs (216 to 217 atoms): 319 to 511 s each on 16 vCPUs (AMD EPYC, Intel Xeon).", "PBEsol single points without a core hole and with each, in VASP, from a semilocal warm-up, 3 runs (216 to 217 atoms): 101 to 223 s each on 16 vCPUs (AMD EPYC).", "PBEsol single point without a core hole, in VASP, from a semilocal warm-up (216 atoms): 150 s on 16 vCPUs (AMD EPYC)."]}